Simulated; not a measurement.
{"formula": "BeI2", "space_group": "I4_1/acd", "property": "relaxed structure and ground state", "method": {"name": "PBE", "program": "dft", "in_general": "The crystal is relaxed with density functional theory in a plane-wave PAW code, using PBE, a GGA functional, with spin. DFT starts from a learned potential's guess (PET-MAD or PET-OMat) where that lies near the starting structure, and from the starting structure too where the guess goes far. A few collinear magnetic orders are tried wherever a moment survives, and the relaxation keeps the starting symmetry unless such an order lowers it. All this is at 0 K, for perfectly ordered crystals, without zero-point energy, spin–orbit coupling, a Hubbard U or long-range dispersion forces.", "caveats": ["Spin–orbit coupling, which is left out, may narrow this gap. In our tests on 207 iodides, pooled over methods from PBE and r²SCAN to hybrids and G₀W₀, it took 0.2 eV off the gap in the median, and up to 0.5."]}, "structure": {"origin_choice": 2, "cell": {"a": 13.233, "c": 21.244}, "sites": [["Be", "32g", 0.0741, 0.1259, 0.3113], ["I", "16d", 0, 0.25, 0.0089], ["I", "16e", 0.1672, 0, 0.25], ["I", "32g", 0.0502, 0.0415, 0.8754]], "relaxed_in": "PBE", "starting_structure": "a measured one from the Crystallography Open Database", "before_relaxation": {"space_group": "I4_1/acd", "origin_choice": 2, "cell": {"a": 12.19, "c": 21.325}, "sites": [["Be", "32g", 0.094, 0.127, 0.3118], ["I", "16d", 0, 0.25, 0.0073], ["I", "16e", 0.2057, 0, 0.25], ["I", "32g", 0.0277, 0.0202, 0.8757]]}}, "values": {"volume_Å3_per_atom": 38.75, "density_g_per_cm3": 3.75, "formation_energy_eV_per_atom": -0.577, "band_gap_eV": 4.22, "least_direct_gap_eV": 4.22, "magnetic_order": "none"}, "measured": ["Measured at an unlisted temperature: a = 12.190 Å and c = 21.325 Å (Zhurnal Neorganicheskoi Khimii 45, 1619, 2000; COD 1526855). The relaxed volume is 17.4% larger. In the measured cell, the relaxed fractional coordinates put the farthest atom 0.47 Å from its measured place."], "notes_on_the_results": {"notes": ["Relaxed BeI₂: space group I4_1/acd, 48 atoms in the primitive cell, 38.75 Å³ per atom, 3.75 g/cm³", "Neighbours: Be has 4 I (1 at 2.41, 2 at 2.43 and 1 at 2.45 Å) [BeI₄ tetrahedron, angles 102 to 113°]. I1 has 2 Be at 2.43 Å (104° apart). I2 has 2 Be at 2.45 Å (120° apart). I3 has 2 Be at 2.41 and 2.43 Å (104° apart). The shortest Be–Be distance is 3.83 Å.", "DFT ends in this structure from a learned potential's guess, which lay near the starting structure.", "Formation energy: −0.577 eV per atom, from hcp Be (space group P6_3/mmc) and solid I₂ (space group Cmce).", "Magnetism: no moments survive from a start with parallel spins.", "Band gap (PBE): 4.22 eV, direct, at Γ. Spin–orbit coupling, which is left out, may narrow this gap. In our tests on 207 iodides, pooled over methods from PBE and r²SCAN to hybrids and G₀W₀, it took 0.2 eV off the gap in the median, and up to 0.5."]}, "run_times": {"this_calculation": ["The learned potential PET-MAD, first guess at the structure, which DFT may not use (48 atoms): 15 s on 4 vCPUs (AMD EPYC).", "PBE single point (48 atoms, 2×2×2 k-mesh, spin-polarised): 1.8 min on 4 vCPUs (Intel Xeon).", "PBE relaxation, 3 runs (48 atoms): from 10 s (2×2×2 k-mesh, 2 steps) to 20 s (2×2×2 k-mesh, 6 steps) on 16 vCPUs (AMD EPYC), summing to 44 s.", "PBE single point with band energies, 2 runs (48 atoms, 2×2×2 k-mesh): 33 s (bands at 6 k-points) and 52 s (bands at 15 k-points) on 16 vCPUs (AMD EPYC).", "Together these used 43 vCPU-minutes."]}}